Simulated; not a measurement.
{"formula": "MoTe2", "space_group": "C2/m", "property": "relaxed structure and formation energy", "method": {"name": "r²SCAN+rVV10", "program": "dft", "known_error": "On layered crystals in our tests, it missed measured formation enthalpies by 0.08 eV per atom and volumes by 1.9% on average. Its competing phases and elements may have used any of our builds. Put on one zero, their energies agreed within 0.13 meV per atom in nine of ten, but about one magnetic run in fifty ended in another state."}, "notes": ["The values with spin–orbit coupling rest on a further run, with no atom moved. All the others leave it out.", "The hull is built from a list of measured and predicted phases of these elements, in the same method. Most of those were relaxed by a learned potential and then loosely by DFT, which in a few left the potential's cell as it was.", "In our tests the cohesive energies of 22 transition metals missed by 0.4 eV per atom on average, and a compound carries its elements' errors in proportion.", "The states at the Fermi level are averaged over about 0.1 eV.", "A label such as Te1 counts that element's sites, in the structure's order.", "The formation energy is relative to bcc Mo and trigonal Te."], "structure": {"cell": {"a": 14.666, "b": 3.48, "c": 6.324, "beta": 102.8}, "sites": [["Mo", "4i", 0.2435, 0, 0.3164], ["Te", "4i", 0.1478, 0, 0.8762], ["Te", "4i", 0.3935, 0, 0.6548]], "relaxed_in": "r²SCAN+rVV10", "before_relaxation": {"source": "a calculated one from the Alexandria database", "space_group": "C2/m", "cell": {"a": 15.775, "b": 3.458, "c": 6.385, "beta": 103.28}, "sites": [["Mo", "4i", 0.2439, 0, 0.315], ["Te", "4i", 0.1535, 0, 0.8758], ["Te", "4i", 0.3848, 0, 0.655]]}}, "values": {"formation_energy_eV_per_atom": -0.29, "energy_above_hull_meV_per_atom": 17, "cohesive_energy_eV_per_atom": 3.96, "band_gap_eV": 0.0, "states_at_fermi_level_per_eV_per_atom": 0.24, "unenhanced_sommerfeld_coefficient_mJ_per_K2_per_mol_of_atoms": 0.55, "density_g_per_cm3": 7.41, "volume_Å3_per_atom": 26.23, "magnetic_order": "none", "formation_energy_with_spin_orbit_eV_per_atom": -0.286, "band_gap_with_spin_orbit_eV": 0.0, "states_at_fermi_level_with_spin_orbit_per_eV_per_atom": 0.21, "dimensions_of_bonding": 2, "is_polar": false, "nearest_neighbours_Å": {"Mo–Te": 2.69}, "neighbours": {"Mo": "6 Te at 2.69 to 2.83 Å and 2 Mo at 2.87 Å [MoTe₆ octahedron, angles 76 to 116°]", "Te1": "3 Mo (2 at 2.81 and 1 at 2.83 Å)", "Te2": "3 Mo (2 at 2.69 and 1 at 2.71 Å)"}, "lowest_mixture_of_other_formulas": [{"formula": "MoTe3", "space_group": "P2_1/c", "share_of_atoms": 0.533, "formation_energy_eV_per_atom": -0.172, "structure_is_by_analogy": true}, {"formula": "Mo3Te4", "space_group": "R-3", "share_of_atoms": 0.467, "formation_energy_eV_per_atom": -0.291, "structure_is_from": "the Materials Project"}], "energy_above_that_mixture_meV_per_atom": -62}, "measured": ["Measured on MoTe2 (2H): band gap 1.0 eV (bulk, approximate value).", "Measured on MoTe2 (2H, P63/mmc): band gap 0.88 eV (300 K, infrared measurement at ambient conditions).", "Measured on MoTe2 (2H, P63/mmc): band gap 0.86 eV (300 K, near-infrared transmission in diamond anvil cell).", "Measured on MoTe2 (P63/mmc): cohesive energy 4.05 eV per atom (heats of formation).", "Measured on MoTe2 (P63/mmc): density 7.7 g/cm³.", "Measured on MoTe2 (hexagonal, P63/mmc): density 7.7 g/cm³ (298 K).", "Measured on MoTe2 (P21/m): formation enthalpy -84 kJ/mol (powder, 298.15 K, quoted from O'Hare and Hope).", "Measured on Te2Mo (P63/mmc): volume 24.96 Å³/atom (diffraction)."], "notes_on_the_results": {"notes": ["DFT reaches this structure both by itself and after a learned potential has taken the relaxation's first steps. No distortion of lower symmetry was looked for, except any that an order of spins or orbitals brings, so the crystal may be unstable against one.", "Through its 6 Te, Mo shares edges with 6 Mo.", "The strongest bonds, judged by their lengths, form layers, and the shortest contact between those is Te–Te at 4.04 Å.", "The crystal lies 17 meV per atom above another structure of this formula, a measured one (COD 9009147) in space group P6_3/mmc. That structure has a formation energy of −0.306 eV per atom and 25.7 Å³ per atom, and is listed with 6 atoms in its primitive cell. On its own mesh of k-points, that structure's gap is 0.9 eV in r²SCAN+rVV10 (a full calculation, which looks between those k-points, may find it up to 1 eV narrower, or closed).", "No lower state came from starting with parallel spins.", "It has no gap, as the valence and conduction bands overlap, by at least 0.24 eV.", "With spin–orbit coupling it has no gap, as the valence and conduction bands overlap by at least 0.17 eV. Without it there is none, as they overlap by at least 0.24 eV. The two overlaps come from different k-points, so a change in them needn't all be the coupling's."]}, "run_times": {"relaxation_and_ground_state": ["The learned potential PET-MAD, first guess at the structure, which DFT may not use (6 atoms): 15 s on 4 vCPUs (AMD EPYC).", "r²SCAN+rVV10 single point, 5 runs (6 atoms): from 11 s (200 k-points, light settings) to 15 s (200 k-points, spin-polarised, light settings) on 4 vCPUs (AMD EPYC), summing to 64 s.", "r²SCAN+rVV10 relaxation, 5 runs (6 atoms): from 8 s (120 k-points, 8 steps) to 22 s (600 k-points, 7 steps) on 16 vCPUs (AMD EPYC), summing to 71 s.", "r²SCAN+rVV10 single point with band energies, 2 runs (6 atoms, 336 k-points): 11 s (bands at 404 k-points) and 21 s (bands at 1,259 k-points) on 16 vCPUs (AMD EPYC).", "r²SCAN+rVV10 single point with band energies, 2 runs (6 atoms, 336 k-points): 15 s (bands at 13 k-points) and 18 s (bands at 8 k-points) on 4 vCPUs (AMD EPYC).", "r²SCAN+rVV10 single point with density of states (6 atoms, 135 k-points, 1,080-point k-mesh for the density of states): 8 s on 16 vCPUs (AMD EPYC).", "r²SCAN+rVV10+SOC single point with density of states (6 atoms, 135 k-points, 1,080-point k-mesh for the density of states): 27 s on 16 vCPUs (AMD EPYC).", "r²SCAN+rVV10+SOC single point with band energies (6 atoms, 135 k-points, bands at 12 k-points): 9 s on 16 vCPUs (AMD EPYC).", "Together these used 47 vCPU-minutes."]}}